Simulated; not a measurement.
{"formula": "Ag7Au2", "space_group": "P-62m", "property": "relaxed structure and formation energy", "method": {"name": "r²SCAN", "program": "dft", "known_error": "On alloys and other crystals with few anions or none in our tests, it missed measured formation enthalpies by 0.05 eV per atom and volumes by 1.5% on average. Its competing phases and elements may have used any of our builds. Put on one zero, their energies agreed within 0.13 meV per atom in nine of ten, but about one magnetic run in fifty ended in another state."}, "notes": ["A learned potential took the relaxation's first steps, and DFT finished it. No distortion of lower symmetry was looked for, except any that an order of spins or orbitals brings, so the crystal may be unstable against one.", "The values with spin–orbit coupling rest on a further run, with no atom moved. All the others leave it out.", "The hull is built from a list of measured and predicted phases of these elements, in the same method. Most of those were relaxed by a learned potential and then loosely by DFT, which in a few left the potential's cell as it was.", "In our tests the cohesive energies of 22 transition metals missed by 0.4 eV per atom on average, and a compound carries its elements' errors in proportion.", "The states at the Fermi level are averaged over about 0.1 eV.", "A label such as Ag1 counts that element's sites, in the structure's order.", "The formation energy is relative to fcc Ag and fcc Au."], "caution": "Some of these results are doubtful; see the notes after them.", "values": {"formation_energy_eV_per_atom": -0.02, "energy_above_hull_meV_per_atom": 34, "cohesive_energy_eV_per_atom": 3.01, "band_gap_eV": 0.0, "states_at_fermi_level_per_eV_per_atom": 0.25, "unenhanced_sommerfeld_coefficient_mJ_per_K2_per_mol_of_atoms": 0.59, "density_g_per_cm3": 12.1, "volume_Å3_per_atom": 17.52, "magnetic_order": "none", "formation_energy_with_spin_orbit_eV_per_atom": -0.02, "band_gap_with_spin_orbit_eV": 0.0, "states_at_fermi_level_with_spin_orbit_per_eV_per_atom": 0.25, "dimensions_of_bonding": 3, "is_polar": false, "nearest_neighbours_Å": {"Ag–Au": 2.78, "Ag–Ag": 2.83}, "neighbours": {"Ag1": "11 Ag (6 at 2.83, 2 at 2.85 and 3 at 2.87 Å)", "Ag2": "9 Ag at 2.85 to 3.04 Å and 4 Au at 2.94 Å", "Ag3": "2 Au at 2.78 Å and 10 Ag at 2.83 to 3.04 Å [anticuboctahedron]", "Au": "9 Ag (3 at 2.78 and 6 at 2.94 Å) and 2 Au at 2.85 Å"}, "lowest_mixture_of_other_formulas": [{"formula": "Ag3Au", "space_group": "Pm-3m", "share_of_atoms": 0.8, "formation_energy_eV_per_atom": -0.059, "structure_is_from": "the Materials Project"}, {"formula": "Ag8Au", "space_group": "I4/mmm", "share_of_atoms": 0.2, "formation_energy_eV_per_atom": -0.03, "structure_is_from": "Alexandria"}], "energy_above_that_mixture_meV_per_atom": 34}, "structure": {"cell": {"a": 7.999, "c": 2.845}, "sites": [["Ag", "1a", 0, 0, 0], ["Ag", "3f", 0.3584, 0, 0], ["Ag", "3g", 0.6945, 0, 0.5], ["Au", "2d", "1/3", "2/3", 0.5]], "relaxed_in": "r²SCAN", "before_relaxation": {"source": "a calculated one from the Alexandria database", "space_group": "P-62m", "cell": {"a": 8.07, "c": 2.89}, "sites": [["Ag", "1a", 0, 0, 0], ["Ag", "3f", 0.3596, 0, 0], ["Ag", "3g", 0.6947, 0, 0.5], ["Au", "2d", "1/3", "2/3", 0.5]]}}, "notes_on_the_results": {"notes": ["Another structure of this formula, one from Alexandria in space group P-31m, lies 19 meV per atom below the crystal. That structure has a formation energy of −0.039 eV per atom and 17.3 Å³ per atom, and is listed with 9 atoms in its primitive cell. On its own mesh of k-points, that structure's gap is zero in r²SCAN.", "No lower state came from starting with parallel spins."]}, "run_times": {"relaxation_and_ground_state": ["The learned potential PET-MAD, first guess at the structure, which DFT may not use (9 atoms): 12 s on 4 vCPUs (Intel Xeon).", "r²SCAN single point, 5 runs (9 atoms): from 15 s (325 k-points, light settings) to 26 s (325 k-points, spin-polarised, light settings) on 4 vCPUs, summing to 1.8 min.", "r²SCAN relaxation (9 atoms, 325 k-points, 5 steps): 35 s on 4 vCPUs (Intel Xeon).", "r²SCAN relaxation (9 atoms, 612 k-points, 4 steps): 20 s on 16 vCPUs (Intel Xeon).", "r²SCAN single point with band energies (9 atoms, 350 k-points, bands at 164 k-points): 9 s on 16 vCPUs (AMD EPYC).", "r²SCAN single point with density of states (9 atoms, 160 k-points, 1,280-point k-mesh for the density of states): 31 s on 4 vCPUs (Intel Xeon).", "r²SCAN+SOC single point with density of states (9 atoms, 160 k-points, 1,280-point k-mesh for the density of states): 20 s on 16 vCPUs (AMD EPYC).", "Together these used 25 vCPU-minutes."]}}